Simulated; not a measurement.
{"formula": "CoNi", "space_group": "P4/mmm", "property": "electric field gradients and quadrupole couplings", "method": {"name": "r²SCAN", "program": "our DFT code", "known_error": "In our tests on 74 crystals, none a known magnet or with a U, 83 quadrupole couplings lay typically 10% from the measured ones, but small ones can be far off, and in four salts with nearly degenerate d orbitals Fe's Mössbauer splittings were mostly 1.6 to 3 times too large."}, "notes": ["The gradients are for atoms at rest. Vzz is the tensor's principal value of largest size. A coupling is the size of eQVzz/h, for the isotope's tabulated quadrupole moment Q (Stone, IAEA, INDC(NDS)-0833, 2021).", "The gradient at Ni is less sure than the known error says. In our repeats of gradients over 0.3 × 10²¹ V/m² that passed our other checks, our DFT code's and VASP's sizes differed by over a quarter at 17 of 48 sites of Ni and 12 of 44 of Ir, against 4% of all others.", "The gradients are those of the magnetic state, whose order, uneven filling of the orbitals or slight distortion can give a site a gradient or an asymmetry that the structure's symmetry forbids. Where it makes a site's atoms differ, the largest is given. An NQR line leaves out the hyperfine field of that order, which would split it.", "The remaining notes are on the crystal's structure and ground state.", "r²SCAN puts the magnetic metals Cr, Fe and Co too low in energy beside many of their compounds, so one that has been made can seem unstable, most of all where that element is among its competing phases.", "r²SCAN can give a metal moments that are too large, or that the real one lacks, and can choose the wrong order."], "caution": "Some of these results are doubtful; see the notes after them.", "structure": {"cell": {"a": 2.43, "c": 3.602}, "sites": [["Co", "1a", 0, 0, 0], ["Ni", "1d", 0.5, 0.5, 0.5]], "relaxed_in": "r²SCAN", "starting_structure": "a calculated one from the Alexandria database"}, "values": {"sites": {"Co": {"Vzz_1e21_V_per_m2": -3.32, "asymmetry": 0.0, "Vzz_axis": "along c", "isotope": "59Co", "quadrupole_coupling_size_MHz": 33.8, "highest_NQR_line_MHz": 7.23}, "Ni": {"Vzz_1e21_V_per_m2": -0.88, "asymmetry": 0.0, "isotope": "61Ni", "quadrupole_coupling_size_MHz": 3.46, "highest_NQR_line_MHz": 1.73}}}, "ground_state": {"method": "r²SCAN", "program": "our DFT code", "energy_above_hull_meV_per_atom": 12, "magnetic_order": "ferromagnetic"}, "notes_on_the_results": {"notes": ["By Löwdin's projections, Co's d orbitals hold 7.73 electrons, and dxy + dx²−y² − (dxz + dyz)/2 − dz² is −0.11, with z along the axis of Vzz. These counts move charge from anions to cations, so they compare only between sites with like neighbours, and to about 0.03 electron. A positive imbalance makes Vzz more positive, but uneven p orbitals, which aren't counted, often outweigh it.", "At Ni, a coarser mesh of k-points may change the gradient by up to a quarter, or by 0.04 × 10²¹ V/m² where it is small.", "The remaining notes are on the crystal's structure and ground state.", "The crystal lies 12 meV per atom above another structure of this formula, one from our own calculations in space group Pmma."]}, "run_times": {"this_property": ["Our DFT code, r²SCAN single point with electric field gradients (2 atoms, 45,738 k-points, spin-polarised): 54 s on 16 vCPUs (AMD EPYC).", "Our DFT code, r²SCAN single point with electric field gradients (2 atoms, 18,432 k-points, spin-polarised): 56 s on 4 vCPUs (AMD EPYC).", "Our DFT code, r²SCAN single point (2 atoms, 9,386 k-points, spin-polarised): 42 s on 4 vCPUs (AMD EPYC).", "Together these used 21 vCPU-minutes."]}}